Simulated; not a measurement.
{"formula": "BaCaMg2Ag4", "space_group": "R-3m", "property": "plasma frequency and Fermi velocity", "method": {"name": "r²SCAN", "program": "The DFT code and BoltzTraP2 26.3.1", "known_error": "In our tests on 28 metals, its plasma frequencies missed the measured ones by 13% in the median and were mostly too high, most of all in the magnets Fe and FeSn, at 1.7 and 2.6 times the measured."}, "notes": ["BoltzTraP2 interpolated the bands from 968 irreducible k-points. The sums over the Fermi surface are at 300 K, without spin–orbit coupling. The plasma frequency is Drude's, unscreened. All electrons are taken to have one mean free path λ, which isn't calculated. Correlations that make electrons heavier are left out."], "values": {"plasma_frequency_eV": 5.03, "rms_fermi_velocity_1e5_m_per_s": 7.24, "resistivity_times_mean_free_path_1e-16_ohm_m2": 15.2, "lowest_plasma_frequency_eV": 2.95, "highest_plasma_frequency_eV": 5.8, "resistivity_times_mean_free_path_along_best_axis_1e-16_ohm_m2": 11.8, "resistivity_times_mean_free_path_along_worst_axis_1e-16_ohm_m2": 36.3}, "structure": {"cell": {"a": 4.776, "c": 31.531}, "sites": [["Ba", "3a", 0, 0, 0], ["Ca", "3b", 0, 0, 0.5], ["Mg", "6c", 0, 0, 0.2406], ["Ag", "6c", 0, 0, 0.1079], ["Ag", "6c", 0, 0, 0.4058]], "relaxed_in": "r²SCAN", "starting_structure": "a calculated one from the Alexandria database"}, "ground_state": {"method": "r²SCAN", "program": "dft", "energy_above_hull_meV_per_atom": 36, "magnetic_order": "none"}, "notes_on_the_results": {"notes": ["The plasma frequency is 5.80 eV in the ab plane and 2.95 along c, with a root mean square of 5.03. On their own k-mesh, these sums have 0.48 states per eV and atom at the Fermi level.", "The resistivity times λ is 11.8 × 10⁻¹⁶ Ω m² in the ab plane and 36.3 along c, with a harmonic mean of 15.2."]}, "run_times": {"this_property": ["r²SCAN single point with band energies (8 atoms, 256 k-points, bands at 49 k-points): 18 s on 4 vCPUs (AMD EPYC).", "r²SCAN single point with band energies, 6 runs (8 atoms, 256 k-points): from 10 s (bands at 132 k-points) to 27 s (bands at 968 k-points) on 16 vCPUs (AMD EPYC), summing to 95 s.", "BoltzTraP2, band interpolation and Boltzmann transport, 4 runs (8 atoms, 6 bands): from 11 s (49 irreducible k-points) to 14 s (968 irreducible k-points) on 4 vCPUs (AMD EPYC), summing to 49 s.", "Together these used 30 vCPU-minutes."]}}